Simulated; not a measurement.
{"formula": "Cs2KPuCl6", "space_group": "P2_1/c", "property": "relaxed structure and formation energy", "method": {"name": "r²SCAN+U (U = 1 eV on Pu)", "program": "dft", "known_error": "On 18 oxides and halides of Np and Pu in our tests, each left out of the fit of its elements' energies, it missed measured formation enthalpies by 0.04 eV per atom on average, but, partly against estimated enthalpies, it put some halides 0.05 to 0.27 too low."}, "notes": ["A learned potential took the relaxation's first steps, and DFT finished it. No distortion of lower symmetry was looked for, except any that an order of spins or orbitals brings, so the crystal may be unstable against one.", "The values with spin–orbit coupling rest on a further run, with no atom moved and the spins started along c. All the others leave it out.", "The hull is built from a list of measured and predicted phases of these elements, in the same method. Most of those were relaxed by a learned potential and then loosely by DFT, which in a few left the potential's cell as it was.", "The energies of the metals with a U, and of O₂, F₂ and Cl₂, each have a shift that is fitted to measured formation enthalpies.", "The density takes Pu's mass number as 244.", "A label such as Cl1 counts that element's sites, in the structure's order.", "The formation energy is relative to bcc Cs, bcc K, Pu's fitted energy and Cl₂'s fitted energy.", "The moments on plutonium are the spins alone, without the orbital moment, which opposes the spin and is usually as large or larger. The real moments on plutonium, and their order, may be quite different, or they may vanish. With five 5f electrons plutonium's real moment is about 1 μB at most, and with six it is zero, so a larger spin here doesn't mean a larger real moment.", "Plutonium has no stable isotope, so this crystal is radioactive.", "The formation energy isn't corrected for spin–orbit coupling.", "In our tests on NpO₂ and PuO₂, the gap in r²SCAN+U was 0.9 to 1.4 eV too narrow (against the measured gaps in McCleskey et al., J. Appl. Phys. 113, 013515, 2013).", "With spin–orbit coupling a gap in r²SCAN+U is usually too narrow, so it needn't be nearer the real one than the gap without.", "r²SCAN+U can choose the wrong magnetic order, or give one to a crystal that really has none."], "caution": "Some of these results are doubtful; see the notes after them.", "structure": {"cell": {"a": 7.838, "b": 8.123, "c": 13.797, "beta": 124.67}, "sites": [["Cs", "4e", 0.2655, 0.0536, 0.7504], ["K", "2a", 0, 0, 0], ["Pu", "2d", 0.5, 0, 0.5], ["Cl", "4e", 0.1931, 0.0177, 0.2636], ["Cl", "4e", 0.2557, 0.6901, 0.0368], ["Cl", "4e", 0.3502, 0.2226, 0.0381]], "relaxed_in": "r²SCAN+U (U = 1 eV on Pu)", "before_relaxation": {"source": "a calculated one from the Alexandria database", "space_group": "P2_1/c", "cell": {"a": 7.944, "b": 8.245, "c": 13.889, "beta": 124.88}, "sites": [["Cs", "4e", 0.2649, 0.0521, 0.7508], ["K", "2a", 0, 0, 0], ["Pu", "2d", 0.5, 0, 0.5], ["Cl", "4e", 0.1919, 0.0254, 0.2673], ["Cl", "4e", 0.2661, 0.692, 0.0403], ["Cl", "4e", 0.3534, 0.2261, 0.0392]]}}, "values": {"formation_energy_eV_per_atom": -2.388, "energy_above_hull_meV_per_atom": 0, "band_gap_eV": 2.07, "gap_is_direct": true, "least_direct_gap_eV": 2.07, "density_g_per_cm3": 3.5, "volume_Å3_per_atom": 36.12, "magnetic_order": "ferromagnetic", "kind_of_order_is_decided_in_this_method": false, "net_moment_μB_per_formula_unit": 5.0, "band_gap_with_spin_orbit_eV": 1.9, "dimensions_of_bonding": 3, "is_polar": false, "nearest_neighbours_Å": {"Pu–Cl": 2.72, "K–Cl": 3.05, "Cs–Cl": 3.51}, "neighbours": {"Cs": "8 Cl at 3.51 to 3.90 Å [1 more Cl at 4.40 Å]", "K": "6 Cl (2 at 3.05 and 4 at 3.07 Å) [KCl₆ octahedron]", "Pu": "6 Cl (2 at 2.72, 2 at 2.73 and 2 at 2.74 Å) [PuCl₆ octahedron]", "Cl1": "1 Pu at 2.74 Å, 1 K at 3.05 Å and 2 Cs at 3.54 and 3.55 Å", "Cl2": "1 Pu at 2.72 Å, 1 K at 3.07 Å and 3 Cs (1 at 3.51, 1 at 3.81 and 1 at 3.90 Å)", "Cl3": "1 Pu at 2.73 Å, 1 K at 3.07 Å and 3 Cs (1 at 3.55, 1 at 3.81 and 1 at 3.88 Å)"}, "lowest_mixture_of_other_formulas": [{"formula": "Cs3PuCl6", "space_group": "C2/c", "share_of_atoms": 0.667, "formation_energy_eV_per_atom": -2.399, "structure_is_by_analogy": true}, {"formula": "K2PuCl5", "space_group": "Pnma", "share_of_atoms": 0.267, "formation_energy_eV_per_atom": -2.403, "structure_is_from": "the Materials Project"}, {"formula": "KCl", "space_group": "Fm-3m", "share_of_atoms": 0.067, "formation_energy_eV_per_atom": -2.226, "structure_is_from": "the Materials Project"}], "energy_above_that_mixture_meV_per_atom": 0}, "notes_on_the_results": {"notes": ["Another structure of this formula, one built by analogy with a form of Cs₂KCeCl₆, in space group Fm-3m, lies 17 meV per atom above the crystal.", "The relaxed crystal is itself among the listed phases, one from Alexandria.", "The magnetic order is undecided, since the lowest states are too close to rank with confidence. The spins lie 7.8 Å or more apart and hardly couple, so they would be paramagnetic at all but the lowest temperatures.", "Occupations of the f shells' natural orbitals, out of 1 for each spin, with U = 1 eV on Pu: Pu, majority 1.00, 0.99 × 4, 0.07 × 2 and minority 0.04 × 3, 0.02 × 3, 0.00. These 5f orbitals are found without spin–orbit coupling, which would mix them, so the real states are combinations of them.", "The electrons with a U may settle in several states, and this is the lowest that a search found in this cell.", "The band gap is direct, at the zone-boundary point k = (0, 0.5, 0.5). Both edges of the gap belong to the majority spin. The valence bands are as high at Γ, to within 0.01 eV. Here k is in the reciprocal axes of the conventional cell."]}, "run_times": {"relaxation_and_ground_state": ["The learned potential PET-OMat, first guess at the structure, which DFT may not use (20 atoms): 9 s on 4 vCPUs (AMD EPYC).", "r²SCAN+U single point, 7 runs (spin-polarised): from 18 s (40 atoms, 9 k-points, light settings) to 3.5 min (20 atoms, 18 k-points) on 16 vCPUs, summing to 5.8 min.", "r²SCAN+U single point, 4 runs (20 atoms, 8 k-points, spin-polarised, light settings): 46 to 71 s each on 4 vCPUs (Intel Xeon), summing to 3.9 min.", "r²SCAN+U search for the lowest filling of the orbitals, 2 runs (20 atoms, 4 k-points, spin-polarised, light settings): 68 s to 8.4 min each on 4 vCPUs (Intel Xeon).", "r²SCAN+U relaxation, 5 runs (spin-polarised): from 2.0 min (20 atoms, 60 k-points, 2 steps) to 6.3 min (40 atoms, 36 k-points, 2 steps) on 16 vCPUs, summing to 21 min.", "r²SCAN+U single point with band energies, 3 runs (20 atoms, spin-polarised): from 54 s (8 k-points, bands at 15 k-points) to 1.7 min (72 k-points, bands at 63 k-points) on 16 vCPUs, summing to 3.9 min.", "r²SCAN+U+SOC single point with band energies, 2 runs (20 atoms, 8 k-points): 8.7 min (bands at 15 k-points) and 48 min (with a search for the band edges over many further k-points) on 16 vCPUs (Intel Xeon).", "Together these used 24 vCPU-hours."]}}